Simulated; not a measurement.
{"formula": "Be2Si2AsP3", "space_group": "C2", "property": "point defect", "of": {"defect": "interstitial H"}, "method": {"name": "HSE06 supercell at one k-point, with the atoms held where r²SCAN left them after a search in PBEsol, and corrected for its size", "program": "VASP 6.6.1, with our DFT code for the band gap and the permittivities, and pydefect 0.10.1 for the correction", "known_error": "Hydrogen's levels were 0.09 eV from measured ones on average in eight semiconductors."}, "notes": ["Charges from +1 to −1 were calculated, in a supercell of 48 atoms whose images lie 9.7 Å apart. There, at one mean-value k-point, away from Γ, VASP relaxed 13 defect structures with PBEsol, and then, with r²SCAN, the best at each charge that the defect held. A relaxation stops, often at its first step in the second functional, once it is predicted to gain under 4 meV more in the first or 8 meV in the second, and that gain is counted. One that runs out of steps may have up to 50 meV left. The size correction (after Kumagai and Oba) uses a static permittivity of 9.9 to 10.3 by axis.", "Only its likeliest places were calculated, so a lower one may have been missed. Only the nearest neighbours are listed, so longer bonds may be left out.", "The remaining notes are on the crystal's structure and ground state.", "The gap in r²SCAN is typically 20 to 30% too narrow, by our tests."], "structure": {"cell": {"a": 11.519, "b": 5.168, "c": 5.174, "beta": 116.53}, "sites": [["Be", "4c", 0.128, 0, 0.8702], ["Si", "4c", 0.1268, 0.4867, 0.3824], ["As", "2a", 0, 0.761, 0], ["P", "2b", 0, 0.2283, 0.5], ["P", "4c", 0.25, 0.2424, 0.2379]], "relaxed_in": "r²SCAN", "starting_structure": "a calculated one from the Open Quantum Materials Database"}, "values": {"host_band_gap_eV": 1.68, "stable_charges": [1, -1], "transition_levels": [{"charges": "+1/-1", "above_valence_band_eV": 1.16, "below_conduction_band_eV": 0.53}]}, "ground_state": {"method": "r²SCAN", "program": "our DFT code", "energy_above_hull_meV_per_atom": 4, "magnetic_order": "none"}, "notes_on_the_results": {"notes": ["VASP then ran HSE06 on three of the defect's structures and on the perfect cell, with the atoms held. Those are the states that were stable in r²SCAN or might become so, and the hybrid hasn't tested any other charge. The valence-band top is the perfect cell's highest level, moved by r²SCAN's step from its k-point to the true top, and the gap of 1.7 eV is HSE06's by our DFT code.", "As the Fermi level rises through the gap, the defect's charge goes from +1 to −1. (+1/−1) lies 1.16 eV above the valence-band top and 0.53 eV below the conduction-band bottom. It takes more than one electron at once (negative U), and there the charge 0 lies 0.48 eV higher by a hydrogen-like estimate.", "Counting from the valence-band top, the study from r²SCAN's energies, in the same gap, has (+1/−1) at 1.16 eV.", "At a charge of +1, it has 1 P at 1.41 Å and 1 Be at 1.66 Å. At a charge of −1, it has 1 Si at 1.56 Å."]}, "run_times": {"this_property": ["Our DFT code, r²SCAN single point (8 atoms, 75 k-points): 9 s on 4 vCPUs (AMD EPYC).", "Our DFT code, HSE06 single point with band energies (8 atoms, 128 k-points, bands at 1 k-point): 62 s on 16 vCPUs (AMD EPYC).", "Our DFT code, r²SCAN single point with band energies (8 atoms, 128 k-points, bands at 4 k-points): 11 s on 4 vCPUs (AMD EPYC).", "Our DFT code, r²SCAN DFPT Γ-point phonons, permittivity and Born charges with their ground state (8 atoms, 144 k-points, 9×9×9 k-mesh for the density and further k-points of its own for the field's response): 47 s on 16 vCPUs (AMD EPYC).", "pydefect, finite-size charge corrections, 15 runs: 2 to 3 s each on 4 vCPUs (AMD EPYC), summing to 32 s.", "Its runs, timed or not, include those on the perfect crystal, and the semilocal search for the defect's structures."]}}